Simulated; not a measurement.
{"formula": "Ca2RhO3", "space_group": "Immm", "property": "magnetocrystalline anisotropy and orbital moments", "method": {"name": "r²SCAN with spin–orbit coupling, by second variation with a local stand-in for r²SCAN's exchange–correlation kernel in the spins' response", "program": "dft", "known_error": "On 20 ferromagnetic metals in our tests, given their measured structures and orders, it had the measured easy direction for 15 and the anisotropy constant within a factor of two for 10, but another order can reverse its sign."}, "notes": ["These values belong to the calculated collinear order, which may well not be the real one, and another order would have others.", "The finest k-mesh has 4,096 points, with 55 empty bands and a smearing of 0.1 eV.", "An element's sites are numbered as they come in the structure.", "The remaining notes are on the crystal's structure and ground state.", "Without a U, r²SCAN can turn an insulating oxide or halide with moments into a metal.", "r²SCAN can give a metal moments that are too large, or that the real one lacks, and can choose the wrong order."], "caution": "The crystal's structure or ground state is in some doubt; see the notes after the results.", "values": {"anisotropy_constant_MJ_per_m3": null}, "structure": {"cell": {"a": 3.267, "b": 3.808, "c": 12.477}, "sites": [["Ca", "4i", 0, 0, 0.3481], ["Rh", "2a", 0, 0, 0], ["O", "2d", 0.5, 0, 0.5], ["O", "4i", 0, 0, 0.1658]], "relaxed_in": "r²SCAN", "starting_structure": "a calculated one from the Alexandria database"}, "ground_state": {"method": "r²SCAN", "program": "dft", "energy_above_hull_meV_per_atom": 89, "magnetic_order": "ferromagnetic", "kind_of_order_is_decided_in_this_method": false}, "notes_on_the_results": {"notes": ["None of the figures below is given as a value, since it is an oxide or a halide that comes out as a metal, which is often false and then spoils the anisotropy.", "Spin–orbit coupling is added to the collinear state by second variation. In r²SCAN the spin moments within atomic spheres are Rh 0.61, O1 0.21 μB. The net spin moment gives μ₀M = 0.15 T.", "The easiest direction comes out as a. Spins along c cost 0.49 meV per magnetic atom more, and along b, the hardest, 2.81. The barrier between the first two is K = 1.00 MJ/m³, to within about 0.12 from the k-points and their smearing.", "Orbital moments within atomic spheres, in second variation, with the spins along a and then along c, and positive where parallel to the atom's spin: Rh 0.020 and 0.093; O1 0.005 and 0.004 μB.", "The remaining notes are on the crystal's structure and ground state.", "The magnetic order is undecided, since the lowest states are too close to rank with confidence.", "The ground state leaves out spin–orbit coupling, which is strong on Rh, and can change or remove the moments, and with them the order and any gap."]}, "run_times": {"this_property": ["r²SCAN single point with force-theorem magnetic anisotropy (6 atoms, 512 k-points, spin-polarised): 58 s on 4 vCPUs (Intel Xeon).", "r²SCAN single point with force-theorem magnetic anisotropy (6 atoms, 512 k-points, 4,096-point k-mesh for the non-self-consistent bands, spin-polarised): 23 s on 16 vCPUs (AMD EPYC).", "pymatgen, Ewald sums of magnetic dipoles: 1 s on 4 vCPUs (AMD EPYC).", "Together these used 10 vCPU-minutes."]}}